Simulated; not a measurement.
{"formula": "Sr2CoTaO6", "space_group": "Fm-3m", "property": "surface energy and band edges", "of": {"face": "(1 0 0)", "terminations": ["Sr2O2, with CoTaO4 at 1.94 Å beneath it as cut", "CoTaO4, with Sr2O2 at 1.94 Å beneath it as cut"]}, "method": {"name": "r²SCAN+U (U = 2.3 eV on Co) on a slab, with HSE06 for the band edges that are marked so", "program": "dft", "known_error": "In our tests on ten faces, ionisation energies were on average 0.4 eV off in HSE06 and 0.8 in r²SCAN, and up to 1.1 and 1.7 too low (MgO), and seven faces' affinities 0.3 and 0.4 eV off on average, and up to 0.9 and 1.2; the surface energy is untested. No slab in those tests had a U."}, "notes": ["The slab has no spin, so any moment that Co would take up at the face is left out.", "The band edges are the crystal's own, and leave out the face's states in the gap, which either side may hold.", "The cut breaks 26.5 Sr–O (2.75 Å), 3.3 Co–O (1.92 Å) and 3.3 Ta–O (1.97 Å) bonds per nm², for the two new faces together.", "The slab's two sides differ, so its energy and stress are their means, and any pair of numbers is in the order of the terminations.", "With a U, the d or f electrons at a face may have several states, and no other was sought.", "The slab is bare and stoichiometric. A learned potential (PET-OMat) chose its cut and starting positions, from which r²SCAN+U relaxed it, with its middle held. A reconstruction may have been missed.", "The values leave out spin–orbit coupling.", "The remaining notes are on the crystal's structure and ground state.", "In a compound of low-spin Fe, Co or Ni without moments, the gap in r²SCAN+U can be too wide as well as too narrow."], "caution": "Some of these results are doubtful; see the notes after them.", "values": {"mean_surface_energy_J_per_m2": 1.44, "ionisation_energy_eV": [4.07, 6.43], "electron_affinity_eV": [1.48, 3.84], "ionisation_energy_hse06_eV": [4.88, 7.12], "electron_affinity_hse06_eV": [0.91, 3.15], "filled_surface_states_above_valence_top_eV": 0.83, "empty_surface_states_below_conduction_bottom_eV": 0.27, "mean_tensile_surface_stress_averaged_over_directions_N_per_m": 2.4, "outer_atoms_move_out_from_slab_middle_A": [{"O": 0.05, "Sr": -0.14}, {"O": -0.05, "Co": -0.1, "Ta": -0.12}]}, "structure": {"cell": {"a": 7.773}, "sites": [["Sr", "8c", 0.25, 0.25, 0.25], ["Co", "4a", 0, 0, 0], ["Ta", "4b", 0.5, 0.5, 0.5], ["O", "24e", 0.2464, 0, 0]], "relaxed_in": "r²SCAN+U (U = 2.3 eV on Co)", "starting_structure": "a calculated one from the Open Quantum Materials Database", "slab": {"atoms": 50, "thickness_A": 19.4, "surface_cell": {"a": 5.5, "b": 5.5, "gamma": 90.0}}}, "ground_state": {"method": "r²SCAN+U", "program": "dft", "energy_above_hull_meV_per_atom": 0, "magnetic_order": "none"}, "notes_on_the_results": {"notes": ["The band edges in HSE06 rest on its gap for the crystal, of 3.97 eV. If this gap lies between the filled and the empty d levels of Co, HSE06 may overstate it, since in pyrite it sets such levels over 1 eV farther apart than GW does (Zhang and Jiang, 2021, Front. Chem. 9, 747972)."]}, "run_times": {"this_property": ["The learned potential PET-OMat, first guess at the structure, which DFT may not use (10 atoms): 10 s on 4 vCPUs (AMD EPYC).", "The learned potential PET-OMat, screening and relaxations of candidate slabs, 4 runs (at most 128 atoms): from 52 s (1 face) to 6.6 min (8 faces) on 16 vCPUs (AMD EPYC), summing to 11 min.", "r²SCAN+U single point, 9 runs: from 9 s (10 atoms, 112 k-points) to 87 s (40 atoms, 12 k-points, cell with vacuum) on 4 vCPUs (AMD EPYC), summing to 5.3 min.", "r²SCAN+U single point, 4 runs (cell with vacuum): from 26 s (60 atoms, 6 k-points) to 97 s (100 atoms, 12 k-points) on 16 vCPUs (AMD EPYC), summing to 3.4 min.", "r²SCAN+U relaxation in a fixed cell (30 atoms, 9 k-points, cell with vacuum, 6 steps): 36 s on 4 vCPUs (AMD EPYC).", "r²SCAN+U relaxation in a fixed cell, 5 runs (cell with vacuum): from 23 s (50 atoms, 9 k-points, 5 steps) to 2.0 min (100 atoms, 6 k-points, 7 steps) on 16 vCPUs (AMD EPYC), summing to 4.8 min.", "r²SCAN+U single point with band energies, 3 runs (cell with vacuum): from 40 s (50 atoms, 16 k-points, bands at 17 k-points) to 3.1 min (100 atoms, 12 k-points, bands at 22 k-points) on 16 vCPUs (AMD EPYC), summing to 5.2 min.", "r²SCAN+U single point with band energies, 2 runs (10 atoms, bands at 1 k-point): 5 s (4×4×4 k-mesh) and 6 s (5×5×5 k-mesh) on 4 vCPUs (AMD EPYC).", "HSE06 single point with band energies (10 atoms, 5×5×5 k-mesh, bands at 1 k-point): 17 s on 16 vCPUs (AMD EPYC).", "HSE06 single point, 3 runs (cell with vacuum): from 91 s (30 atoms, 9 k-points) to 26 min (60 atoms, 6 k-points) on 16 vCPUs (AMD EPYC), summing to 35 min.", "Together these used 16 vCPU-hours.", "These runs were for 3 cuts of its faces together."]}}